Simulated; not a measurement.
{"formula": "Sc5TiPd6", "space_group": "Immm", "property": "optical response and colour of a metal", "method": {"name": "r²SCAN", "program": "dft", "known_error": "In our tests on 21 metals, its reflectance near 633 nm missed the measured one by 4 percentage points in the median, but by 19 to 28 in copper, TiN and AuAl₂, and in an earlier test by 38 in VN."}, "notes": ["The spectrum is that of independent particles, without local fields or spin–orbit coupling. The free electrons' damping isn't calculated, but taken as 0.1 eV. The transitions between bands are smeared by 0.1 eV, and their lifetimes, which would smooth peaks and dips, are left out.", "A reflectance is a flat surface's at normal incidence, and the colour is that of its mirror reflection in daylight. They and ε are means over polarisations. The film is free-standing and has that mean ε, and the sunlight is AM1.5G. The sphere is far smaller than the wavelength, and a value for a range is a mean over photon energy. The dip is the lowest clear local minimum from 390 to 750 nm, and its place is only rough.", "The lowest plasmon is taken as the first energy at which ε₁ rises through zero with an ε₂ under 2, or under 5 if that zero is sharp. The strongest peak of energy loss can lie far higher. Over 8 eV ε₁ often grazes zero, so the plasmon can be many eV wide, and another zero could have counted. Its energy hasn't been tested against measurement."], "structure": {"cell": {"a": 4.618, "b": 6.567, "c": 13.898}, "sites": [["Sc", "2a", 0, 0, 0], ["Sc", "4i", 0, 0, 0.3309], ["Sc", "4j", 0.5, 0, 0.1656], ["Ti", "2d", 0.5, 0, 0.5], ["Pd", "4h", 0, 0.2319, 0.5], ["Pd", "8l", 0, 0.2603, 0.1582]], "relaxed_in": "r²SCAN", "starting_structure": "a calculated one from the Alexandria database"}, "values": {"unscreened_plasma_energy_of_free_electrons_eV": 5.0, "least_unscreened_plasma_energy_over_polarisations_eV": 4.44, "polarisation_of_plasmon_and_onset": "along a", "lowest_plasmon_eV": 10.79, "interband_onset_eV": null, "reflectance_percent": {"450 nm": 25, "550 nm": 36, "633 nm": 59, "650 nm": 61}, "permittivity_at_633_nm": {"ε1": -5.6, "ε2": 6.5}, "dip_in_reflectance": {"wavelength_nm": 450, "reflectance_percent": 25}, "interband_ε2": {"0.5 eV": 40, "0.75 eV": 19, "1 eV": 21, "1.25 eV": 16, "1.5 eV": 11, "2 eV": 5.8, "3 eV": 6.0, "5 eV": 13}, "plasmonic_quality_−ε1/ε2_at_633_nm": 0.86, "colour_CIELAB": {"L*": 69, "a*": 17, "b*": 19, "C*": 26}, "sunlight_absorbed_by_an_opaque_piece_percent": 40, "daylight_through_a_10_nm_film_percent": 59, "width_of_hyperbolic_range_eV": 0.0, "absorption_of_a_small_sphere_in_water_um2_per_um3": {"400 to 700 nm": 27, "700 to 1350 nm": 6.5}, "mean_interband_ε2_from_800_to_2500_nm": 19}, "ground_state": {"method": "r²SCAN", "program": "dft", "energy_above_hull_meV_per_atom": 29, "magnetic_order": "none"}, "notes_on_the_results": {"notes": ["The free electrons' plasma energy is 5.00 eV (5.3 along a, 5.2 along b and 4.4 along c). The plasmon is given for light polarised along a, where the crystal conducts best. That polarisation's ε₁ first rises through zero at 2.35 eV, but with an ε₂ of 4.8 that is too damped to count as a plasmon. With such a loss a zero counts only if its width is under a fifth of its energy, and this one's width is 0.71 eV. The lowest zero that is sharp, or has little loss, is the plasmon at 10.79 eV.", "Up to 8 eV, the mean ε₂ of the transitions between bands has local peaks of 18 at 4.5 eV and 5.0 at 7.6 eV. For light polarised along a, the ε₂ of the transitions between bands is already over 1 at 0.3 eV, the lowest energy that is looked at, so no onset is given. A clear window, in which it stays under 1 just above the plasmon, is looked for only where the plasmon lies under 5 eV.", "Between 0.5 and 5 eV, a small sphere of it in water absorbs with its most prominent peak at 2.16 eV, where its cross-section for each volume is 45 μm² per μm³ and ε is −2.2 + 4.8i for the polarisation that absorbs most. The sphere's plasmon needs ε₁ near −3.5 and a small ε₂.", "From 4.55 eV to 4.63 eV, ε₁ is negative for one polarisation and positive for another. But to count as hyperbolic it has to be larger in size than ε₂ in both, and no such range is 0.05 eV wide. Within that stretch it comes nearest at 4.59 eV, where ε is −0.83 + 17i along a, 0.82 + 17i along b and 0.13 + 16i along c."]}, "run_times": {"this_property": ["r²SCAN single point with independent-particle optics (12 atoms, 320 k-points, 160-point k-mesh for the optics, 213 bands, k·p interpolation between the k-points): 3.2 min on 4 vCPUs (AMD EPYC)."]}}